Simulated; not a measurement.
{"formula": "SrAuSbSe3", "space_group": "P2_1/m", "property": "optical response and colour of a metal", "method": {"name": "r²SCAN+rVV10", "program": "dft", "known_error": "In our tests on 21 metals, its reflectance near 633 nm missed the measured one by 4 percentage points in the median, but by 19 to 28 in copper, TiN and AuAl₂, and in an earlier test by 38 in VN."}, "notes": ["The spectrum is that of independent particles, without local fields or spin–orbit coupling. The free electrons' damping isn't calculated, but taken as 0.1 eV. The transitions between bands are smeared by 0.1 eV, and their lifetimes, which would smooth peaks and dips, are left out.", "A reflectance is a flat surface's at normal incidence, and the colour is that of its mirror reflection in daylight. They and ε are means over polarisations. The film is free-standing and has that mean ε, and the sunlight is AM1.5G. The sphere is far smaller than the wavelength, and a value for a range is a mean over photon energy."], "caution": "The crystal's structure or ground state is in some doubt; see the notes after the results.", "structure": {"cell": {"a": 8.277, "b": 4.013, "c": 10.424, "beta": 118.37}, "sites": [["Sr", "2e", 0.2745, 0.25, 0.2517], ["Au", "2e", 0.1077, 0.25, 0.4987], ["Sb", "2e", 0.7431, 0.25, 0.1495], ["Se", "2e", 0.0658, 0.25, 0.903], ["Se", "2e", 0.5313, 0.25, 0.8651], ["Se", "2e", 0.6949, 0.25, 0.4983]], "relaxed_in": "r²SCAN+rVV10", "starting_structure": "a calculated one from the Alexandria database"}, "values": {"unscreened_plasma_energy_of_free_electrons_eV": null, "polarisation_of_plasmon_and_onset": "none, as they are those of the mean ε", "lowest_plasmon_eV": null, "interband_onset_eV": null, "reflectance_percent": {"450 nm": 40, "550 nm": 38, "633 nm": 36, "650 nm": 36}, "permittivity_at_633_nm": {"ε1": 14, "ε2": 6.4}, "interband_ε2": {"0.5 eV": 26, "0.75 eV": 6.5, "1 eV": 3.1, "1.25 eV": 3.2, "1.5 eV": 4.6, "2 eV": 6.7, "3 eV": 12, "5 eV": 7.1}, "colour_CIELAB": {"L*": 68, "a*": -2, "b*": -3, "C*": 3}, "sunlight_absorbed_by_an_opaque_piece_percent": 64, "daylight_through_a_10_nm_film_percent": 37, "width_of_hyperbolic_range_eV": 0.0, "absorption_of_a_small_sphere_in_water_um2_per_um3": {"400 to 700 nm": 6.5, "700 to 1350 nm": 2.5}, "mean_interband_ε2_from_800_to_2500_nm": 7.1}, "ground_state": {"method": "r²SCAN+rVV10", "program": "dft", "energy_above_hull_meV_per_atom": 64, "magnetic_order": "none"}, "notes_on_the_results": {"notes": ["In this method it is a semimetal, whose few free carriers depend on how the Fermi level is smeared. Their plasma energy comes out about 1.4 eV (2.0 along b, 1.4 along a and 0.2 perpendicular to the ab plane), which is too rough to count as a value, and the plasmon gets none either.", "Up to 8 eV, the mean ε₂ of the transitions between bands has local peaks of 27 at 0.5 eV and 17 at 3.4 eV. It is already over 1 at 0.3 eV, the lowest energy that is looked at, so no onset is given.", "At 633 nm, by axis, ε is 11 + 5.3i at 39° from a, 12 + 5.3i at 11° from c and 19 + 8.6i along b. Depending on the polarisation, the reflectance runs from 31 to 42%, a contrast of 12 points by the unrounded values.", "Between 0.5 and 5 eV, a small sphere of it in water absorbs with its most prominent peak at 0.85 eV, where its cross-section for each volume is 5.2 μm² per μm³ and ε is −2.0 + 7.8i for the polarisation that absorbs most. By 5 eV that cross-section has risen further, to 63. The sphere's plasmon needs ε₁ near −3.5 and a small ε₂.", "From 3.56 eV to 6.17 eV, ε₁ is negative for one polarisation and positive for another, and that is the widest of several such stretches. But to count as hyperbolic it has to be larger in size than ε₂ in both, and no such range is 0.05 eV wide. Within that stretch it comes nearest at 5.59 eV, where ε is −3.2 + 7.4i along b and 3.0 + 7.0i nearly perpendicular to the ab plane.", "The remaining notes are on the crystal's structure and ground state.", "The crystal's relaxation moved far from the starting structure."]}, "run_times": {"this_property": ["r²SCAN+rVV10 single point with independent-particle optics (12 atoms, 210 k-points, 105-point k-mesh for the optics, 188 bands, k·p interpolation between the k-points): 55 s on 16 vCPUs (AMD EPYC)."]}}